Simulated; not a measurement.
{"reaction": "GaCl2(iPr-amd) → GaCl2 + iPr-amd", "what": "Loss of iPr-amd from dichloro(N,N'-diisopropylacetamidinato)gallium as a radical, in the gas", "ligands": {"iPr-amd": "N,N'-diisopropylacetamidinato"}, "about": "Each species is calculated as one uncharged molecule in vacuum, in its lowest form found, whatever its form in a real solid, liquid or vapour. Molecules are chosen to fill series, and some have never been made.", "series": ["Loss of iPr-amd from MCl2(iPr-amd) as a radical, in the gas", "Loss of X from GaCl2X as a radical, in the gas", "Loss of iPr-amd from Ga(iPr-amd)Z2 as a radical, in the gas"], "method": {"program": "The DFT code, in Gaussian basis sets, with all electrons and scalar relativity (X2C).", "structures": "Shapes, conformers and spins were searched with the learned potential OrbMol-v2. The lowest few of each spin were then relaxed in PBE0-D3(BJ), which also gave the harmonic vibrations. That used x2c-TZVPPall on C and H, and the energies' basis on other atoms.", "energies": "Single points on those structures, each with a search for lower electronic states, in x2c-TZVPPall (quadruple zeta from K on) with added diffuse functions, and with no counterpoise correction. Open shells are unrestricted, and so is a singlet where that lowers it. Each species has the spin that is lowest in ωB97M-V, which is the main method. ωB97M(2) is a double hybrid.", "CCSD(T)": "On restricted Hartree–Fock orbitals, in x2c-TZVPPall, plus MP2's change on going to x2c-QZVPPall with added diffuse functions. Hf to Hg instead have cc-pwCVTZ-PP and cc-pwCVQZ-PP, with core potentials. The valence is correlated, with any shells just under it, and the rest is frozen. It isn't extrapolated to a complete basis.", "thermal_terms": "An ideal gas at 1 bar, of rigid rotors with PBE0-D3(BJ)'s unscaled harmonic vibrations. The entropy of modes under about 100 cm⁻¹ is damped by Grimme's formula. Only one conformer counts, so entropies and free energies of floppy molecules are rough. All the methods share these terms, and the spin–orbit shift.", "charges_and_bond_orders": "Intrinsic charges and spin populations come from the DFT code's own form of intrinsic atomic orbitals, and bond orders are Wiberg–Mayer indices in similar orbitals.", "spin_orbit_coupling": "Only degenerate radicals' first-order lowering is counted, from their PBE0 orbitals, or for a free atom from the DFT code's built-in PBE atom."}, "check_against_measurements": "This reaction counts as unchecked, as the check had too few cases like it. On 36 measured main-group bond enthalpies (nearly all to H, halogens or alkyls, and none of them to Ga or In), ωB97M-V is off by a mean of 10 kJ/mol (3.1%), and passes the marks that were set beforehand.", "check_of_the_search": "Of 139 random reactions that were searched again, with 2.5 times the effort and other random starts, 0 of 263 species and 2 of 32 saddles came out over 4 kJ/mol lower. The largest fall in a barrier was 41 kJ/mol (13%). The reaction enthalpies moved by a mean of 0.1 kJ/mol (0.04%). That leaves out 1 whose repeat hadn't ended.", "products_less_reactants": {"enthalpy_at_298_K_kJ_per_mol": {"ωB97M-V": 412.8, "PBE0-D3(BJ)": 402.2, "r²SCAN-D4": 391.3, "ωB97M(2)": 426.7, "CCSD(T)": 427.7}, "agreement": "The 5 values agree on its sign. They span 36 kJ/mol, or 9% of ωB97M-V's.", "its_parts_kJ_per_mol": {"ωB97M-V electronic energy": 424.8, "spin–orbit shift": 0.0, "PBE0-D3(BJ) zero-point energy": -11.9, "heating to 298 K": -0.1}, "PBE0-D3(BJ)_entropy_at_298_K_J_per_mol_K": 207, "ωB97M-V_Gibbs_energy_at_1_bar_kJ_per_mol": {"298 K": 351, "500 K": 306, "700 K": 262}, "D3(BJ)_dispersion's_part_of_PBE0's_value_kJ_per_mol": 21.5}, "the_broken_bond_in_PBE0-D3(BJ)": {"ligand": "iPr-amd", "binds": "by 2 of its 2 possible donor atoms", "distances_Å": {"Ga–N": [1.96, 1.963]}, "sum_of_those_bonds'_orders": 1.1, "ligand's_intrinsic_charge_e": -0.13, "ligand's_Bader_charge_e": -0.46, "electronic_energy_to_part_the_unrelaxed_fragments_kJ_per_mol": 456, "their_relaxation_afterwards_kJ_per_mol": {"the rest": -1, "the ligand": -43}}, "ceilings_on_the_rate": {"method": "A rough ceiling, as no path was searched: the equilibrium constant, times the rate at which the two products would rejoin if every collision of hard spheres 5 Å across did so, and at most kT/h. A barrier to rejoining, a change of spin or the need to line up makes the real rate lower, perhaps by powers of ten. It's the forward rate alone, in the high-pressure limit, so a small molecule at a reactor's pressure can be far slower, and a surface far faster. The rates aren't checked against measurements, and an error of 10 kJ/mol changes one 8-fold at 300 °C. The methods share their entropies, whose error can be tenfold too, and isn't in the spread.", "200 °C": {"log10_of_the_rate_per_s": {"ωB97M-V": -24.8, "PBE0-D3(BJ)": -23.7, "r²SCAN-D4": -22.5, "ωB97M(2)": -26.4, "CCSD(T)": -26.5}, "spread_across_methods_in_powers_of_ten": 4.0, "in_ωB97M-V": {"set_by": "the products' parting", "ΔH_kJ_per_mol": 411, "log10_of_the_prefactor_of_exp(−ΔH/RT)_per_s": 20.6}}, "300 °C": {"log10_of_the_rate_per_s": {"ωB97M-V": -16.8, "PBE0-D3(BJ)": -15.9, "r²SCAN-D4": -14.9, "ωB97M(2)": -18.1, "CCSD(T)": -18.2}, "spread_across_methods_in_powers_of_ten": 3.3, "in_ωB97M-V": {"set_by": "the products' parting", "ΔH_kJ_per_mol": 410, "log10_of_the_prefactor_of_exp(−ΔH/RT)_per_s": 20.5}}, "400 °C": {"log10_of_the_rate_per_s": {"ωB97M-V": -11.2, "PBE0-D3(BJ)": -10.4, "r²SCAN-D4": -9.5, "ωB97M(2)": -12.3, "CCSD(T)": -12.4}, "spread_across_methods_in_powers_of_ten": 2.8, "in_ωB97M-V": {"set_by": "the products' parting", "ΔH_kJ_per_mol": 409, "log10_of_the_prefactor_of_exp(−ΔH/RT)_per_s": 20.5}}}, "species": [{"species": "GaCl2(iPr-amd)", "name": "dichloro(N,N'-diisopropylacetamidinato)gallium", "formula": "C8H17Cl2GaN2", "spin": "singlet", "starts_relaxed": {"by the learned potential": 32, "by DFT, until clearly higher": 2}, "in_PBE0-D3(BJ)": {"bonds_to_the_centre": [{"ligand": "Cl", "count": 2, "distances_Å": {"Ga–Cl": 2.145}, "bond_order": 0.91, "relaxed_force_constant_N_per_m": 225, "ligand's_intrinsic_charge_e": -0.35}, {"ligand": "iPr-amd", "count": 1, "binds": "by 2 of its 2 possible donor atoms", "distances_Å": {"Ga–N": [1.96, 1.963]}, "sum_of_those_bonds'_orders": 1.1, "ligand's_intrinsic_charge_e": -0.13}], "angles_degrees": {"Cl–Ga–Cl": [115], "Cl–Ga–N": [115, 116, 117], "N–Ga–N": [68]}, "centre's_charge_e": {"intrinsic": 0.84, "Bader": 1.7}, "dipole_moment_D": 6.35, "highest_filled_level_eV": -6.73, "orbital_gap_eV": 6.2, "zero_point_energy_kJ_per_mol": 649.9, "entropy_at_298_K_J_per_mol_K": 562, "strongest_harmonic_infrared_bands_[cm⁻¹,km/mol]": [[1365, 105], [1459, 100], [1567, 168], [1575, 452], [3128, 135]], "atoms_Å": "Ga 0.000 0.000 0.000; Cl -1.142 1.077 -1.462; Cl 1.608 -1.189 -0.778; C 2.533 1.057 2.855; C 1.339 1.814 2.289; C 1.769 2.815 1.232; N 0.379 0.910 1.697; C -0.463 0.111 2.333; C -0.756 0.156 3.793; N -1.018 -0.753 1.497; C -2.130 -1.628 1.782; C -3.458 -0.912 1.570; C -2.021 -2.861 0.902; H 3.258 1.746 3.293; H 3.027 0.492 2.062; H 2.224 0.351 3.628; H 0.851 2.367 3.101; H 0.910 3.353 0.831; H 2.472 3.537 1.649; H 2.265 2.300 0.405; H -0.263 0.998 4.273; H -1.830 0.233 3.959; H -0.414 -0.766 4.265; H -2.064 -1.947 2.829; H -3.542 -0.581 0.532; H -3.541 -0.030 2.208; H -4.297 -1.575 1.792; H -1.072 -3.373 1.062; H -2.836 -3.556 1.109; H -2.079 -2.577 -0.152"}}, {"species": "GaCl2", "name": "gallium dichloride", "formula": "Cl2Ga", "spin": "doublet", "⟨S²⟩_in_ωB97M-V": 0.754, "starts_relaxed": {"by the learned potential": 8, "by DFT, until clearly higher": 3}, "in_PBE0-D3(BJ)": {"bonds_to_the_centre": [{"ligand": "Cl", "count": 2, "distances_Å": {"Ga–Cl": 2.154}, "bond_order": 1.04, "relaxed_force_constant_N_per_m": 208, "ligand's_intrinsic_charge_e": -0.29}], "angles_degrees": {"Cl–Ga–Cl": [119]}, "centre's_charge_e": {"intrinsic": 0.58, "Bader": 1.1}, "centre's_intrinsic_spin_population": 0.69, "dipole_moment_D": 1.74, "highest_filled_level_eV": -7.15, "orbital_gap_eV": 2.98, "zero_point_energy_kJ_per_mol": 5.3, "entropy_at_298_K_J_per_mol_K": 302, "strongest_harmonic_infrared_bands_[cm⁻¹,km/mol]": [[113, 4], [363, 22], [412, 102]], "atoms_Å": "Ga 0.000 0.000 0.000; Cl -2.016 -0.518 0.554; Cl 1.107 -1.304 -1.309"}}, {"species": "iPr-amd", "name": "the neutral radical of the N,N'-diisopropylacetamidinato ligand", "formula": "C8H17N2", "smiles": "CC([N]C(C)C)=NC(C)C", "spin": "doublet", "⟨S²⟩_in_ωB97M-V": 0.785}], "run_times": ["search over shapes, conformers and spins, with the learned potential OrbMol-v2, 3 runs (3 to 30 atoms): 12 to 288 s each on 4 vCPUs (AMD EPYC).", "PBE0-D3(BJ) relaxations and vibrations, in the DFT code (30 atoms): 425 s on 16 vCPUs (AMD EPYC).", "single points in four functionals, with PBE0's charges and bond orders, in the DFT code (30 atoms): 249 s on 16 vCPUs (AMD EPYC).", "PBE0-D3(BJ) relaxations and vibrations, in the DFT code (3 atoms): 71 s on 4 vCPUs (AMD EPYC).", "single points in four functionals, with PBE0's charges and bond orders, in the DFT code (3 atoms): 21 s on 4 vCPUs (AMD EPYC).", "PBE0-D3(BJ) relaxations and vibrations, in the DFT code (27 atoms): 157 s on 8 vCPUs (AMD EPYC).", "single points in four functionals, with PBE0's charges and bond orders, in the DFT code (27 atoms): 99 s on 8 vCPUs (AMD EPYC).", "CCSD(T) in a triple-zeta basis, and MP2 in a quadruple-zeta one, in the DFT code (30 atoms): 53 s on one H100.", "CCSD(T) in a triple-zeta basis, and MP2 in a quadruple-zeta one, in the DFT code (3 atoms): 15 s on 4 vCPUs (AMD EPYC).", "CCSD(T) in a triple-zeta basis, and MP2 in a quadruple-zeta one, in the DFT code (27 atoms): 72 s on one H200.", "PBE0-D3(BJ) single points of the two unrelaxed fragments, in the DFT code (27 atoms): 19 s on 8 vCPUs (AMD EPYC)."]}